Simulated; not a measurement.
{"formula": "Ti3AlC2", "space_group": "P6_3/mmc", "property": "surface energy and work function", "of": {"face": "(0 0 0 1)", "terminations": ["Ti, with C at 1.07 Å beneath it as cut", "Al, with Ti at 2.29 Å beneath it as cut"]}, "method": {"name": "r²SCAN on a slab", "program": "dft", "known_error": "In our r²SCAN tests, work functions were 0.2 eV too low on average and up to 0.7 (37 faces of 16 crystals), and five elements' mean surface energies within 21% of measurement; compounds' are untested."}, "notes": ["The surface stress is rough: in our test on one face of a metal, it went from 0.8 to 1.9 N/m with the mesh and the thickness.", "The cut breaks 36.8 Ti–Al (2.90 Å) bonds per nm², for the two new faces together.", "The slab's two sides differ, so its energy and stress are their means, and any pair of numbers is in the order of the terminations.", "The slab is bare and stoichiometric. A learned potential (PET-OMat) chose its cut and starting positions, from which r²SCAN relaxed it, with its middle held. A reconstruction may have been missed, and no other thickness was tried."], "structure": {"cell": {"a": 3.069, "c": 18.631}, "sites": [["Ti", "2a", 0, 0, 0], ["Ti", "4f", "1/3", "2/3", 0.1271], ["Al", "2b", 0, 0, 0.25], ["C", "4f", "1/3", "2/3", 0.5694]], "relaxed_in": "r²SCAN", "starting_structure": "a calculated one from the Materials Project", "slab": {"atoms": 12, "thickness_A": 18.6, "surface_cell": {"a": 3.07, "b": 3.07, "gamma": 120.0}}}, "values": {"mean_surface_energy_J_per_m2": 2.12, "work_function_eV": [4.71, 4.33], "mean_tensile_surface_stress_averaged_over_directions_N_per_m": 1.3, "outer_atoms_move_out_from_slab_middle_A": [{"Ti": -0.03}, {"Al": -0.05}]}, "ground_state": {"method": "r²SCAN", "program": "dft", "energy_above_hull_meV_per_atom": 0, "magnetic_order": "none"}, "run_times": {"this_property": ["The learned potential PET-OMat, screening and relaxations of candidate slabs, 4 runs: from 50 s (at most 112 atoms, 1 face) to 2.8 min (at most 112 atoms, 13 faces) on 16 vCPUs (Intel Xeon), summing to 6.0 min.", "r²SCAN relaxation in a fixed cell, 4 runs (cell with vacuum): from 16 s (12 atoms, 144 k-points, 4 steps) to 8.4 min (48 atoms, 24 k-points, 6 steps) on 16 vCPUs, summing to 23 min.", "r²SCAN single point, 4 runs (12 atoms): from 11 s (1,296 k-points) to 2.2 min (1,404 k-points) on 4 vCPUs, summing to 4.1 min.", "r²SCAN single point, 3 runs (48 atoms, 54 k-points, cell with vacuum): 80 to 98 s each on 16 vCPUs (AMD EPYC), summing to 4.4 min.", "Together these used 9.3 vCPU-hours.", "These runs were for 4 cuts of its faces together."]}}